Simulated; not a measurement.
{"formula": "Cs4U(SCN)8", "space_group": "P4/n", "property": "band gap", "method": {"name": "HSE06, without phonons or spin–orbit coupling", "program": "dft", "known_error": "We have no test on such magnets, and in our tests on four magnetic dioxides of actinides HSE06 missed the measured gap by 0.3 eV on average."}, "notes": ["The least direct gap is taken within one spin.", "HSE06's band edges were sought on its k-mesh, at points where the ground state's bands lie at or near their edges, and where its own levels pointed to a narrower gap. So a place that symmetry doesn't fix is usually taken from those bands, and is only rough.", "Spin–orbit coupling, which is left out, splits a partly filled f shell, and may change this gap markedly.", "Coordinates of k are in the reciprocal axes of the conventional cell.", "The remaining notes are on the crystal's structure and ground state.", "A partly filled 5f shell has several states in r²SCAN, and a calculation can end in one that is up to 0.1 eV per atom above the lowest, with another gap and another ranking of the magnetic orders.", "The ground state's moments on uranium are the spins alone, without the orbital moments that spin–orbit coupling brings. The real moments on uranium, and their order, may be quite different, or they may vanish.", "r²SCAN puts the filled 5f levels of uranium too high and the empty ones too low, so the real gap may be much wider than r²SCAN's.", "r²SCAN+rVV10 can choose the wrong magnetic order, or give one to a crystal that really has none."], "caution": "The crystal's structure or ground state is in some doubt; see the notes after the results.", "structure": {"origin_choice": 2, "cell": {"a": 11.642, "c": 11.269}, "sites": [["Cs", "8g", 0.0899, 0.6082, 0.2454], ["U", "2c", 0.25, 0.25, 0.3064], ["C", "8g", 0.0013, 0.3478, 0.1407], ["C", "8g", 0.0213, 0.1687, 0.4986], ["N", "8g", 0.0841, 0.1983, 0.4223], ["N", "8g", 0.086, 0.3207, 0.1909], ["S", "8g", 0.067, 0.8757, 0.4015], ["S", "8g", 0.117, 0.6161, 0.9245]], "relaxed_in": "r²SCAN+rVV10", "starting_structure": "a calculated one from the Open Quantum Materials Database"}, "values": {"band_gap_eV": 2.94, "gap_type": "indirect, but nearly direct", "valence_top_at": "near k = (0.5, 0.5, 0.13)", "conduction_bottom_at": "Z", "least_direct_gap_eV": 2.95, "least_direct_gap_at": "Z", "band_gap_with_spin_orbit_eV": null}, "ground_state": {"method": "r²SCAN+rVV10", "program": "dft", "energy_above_hull_meV_per_atom": 139, "band_gap_eV": 1.01, "band_gap_with_spin_orbit_eV": 0.86, "magnetic_order": "ferromagnetic", "kind_of_order_is_decided_in_this_method": false}, "notes_on_the_results": {"notes": ["Both edges belong to the majority spin.", "HSE06 with spin–orbit coupling isn't set up here for magnets. The change that the coupling makes in r²SCAN+rVV10 would leave a gap of 2.79 eV, but what it does to this partly filled shell there needn't hold in HSE06.", "The remaining notes are on the crystal's structure and ground state.", "The magnetic order is undecided, since the lowest states are too close to rank with confidence. The spins lie 9.3 Å or more apart and hardly couple, so they would be paramagnetic at all but the lowest temperatures.", "The ground state's band edges weren't searched for again with spin–orbit coupling, so its gap with that may be too wide."]}, "run_times": {"this_property": ["HSE06 single point with band energies, 2 runs (58 atoms, 2 k-points, bands at 5 k-points, spin-polarised): 14 to 16 min each on 32 vCPUs (AMD EPYC).", "PBEsol+U single point, 2 runs (58 atoms, 2 k-points, spin-polarised): 71 s to 3.2 min each on 4 vCPUs (AMD EPYC).", "PBEsol+U search for the lowest filling of the orbitals (58 atoms, 2 k-points, spin-polarised, light settings): 3.5 min on 16 vCPUs (AMD EPYC).", "Together these used 18 vCPU-hours."]}}